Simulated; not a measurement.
{"formula": "Ba4Bi3MnO12", "space_group": "Im-3m", "property": "electric field gradients and quadrupole couplings", "method": {"name": "r²SCAN", "program": "dft", "known_error": "In our tests on 74 crystals, none a known magnet or with a U, 83 quadrupole couplings lay typically 10% from the measured ones, but small ones can be far off, and in four salts with nearly degenerate d orbitals Fe's Mössbauer splittings were mostly 1.6 to 3 times too large."}, "notes": ["The gradients are for atoms at rest. Vzz is the tensor's principal value of largest size. A coupling is the size of eQVzz/h, for the isotope's tabulated quadrupole moment Q (Stone, IAEA, INDC(NDS)-0833, 2021, and for Bi arXiv:2503.19488). A site's number counts its element's sites in the structure's order. The gradients are calculated with harder PAW data than usual, which can change the gradients at elements other than Bi by about a tenth.", "Spin–orbit coupling is left out, which can move the gradients at and beside Bi. In our tests it moved some heavy elements' by next to nothing, and Bi's in Bi₂Se₃ by over half.", "The gradients are those of the magnetic state, whose order, uneven filling of the orbitals or slight distortion can give a site a gradient or an asymmetry that the structure's symmetry forbids. Where it makes a site's atoms differ, the largest is given. An NQR line leaves out the hyperfine field of that order, which would split it.", "The remaining notes are on the crystal's structure and ground state.", "Without a U, r²SCAN can turn an insulating oxide or halide with moments into a metal.", "r²SCAN can give a metal moments that are too large, or that the real one lacks, and can choose the wrong order."], "caution": "Some of these results are doubtful; see the notes after them.", "values": {"sites": {"Ba": {"Vzz_1e21_V_per_m2": -6.36, "asymmetry": 0.0, "isotope": "137Ba", "quadrupole_coupling_size_MHz": 36.3, "highest_NQR_line_MHz": 18.2}, "Bi": {"Vzz_1e21_V_per_m2": 12.1, "asymmetry": 0.0, "Vzz_axis": "along ⟨100⟩ (towards a neighbouring O)", "isotope": "209Bi", "quadrupole_coupling_size_MHz": 124, "highest_NQR_line_MHz": 20.6}, "Mn": {"Vzz_1e21_V_per_m2": 0.0}, "O1": {"Vzz_1e21_V_per_m2": 12.0, "asymmetry": 0.0, "isotope": "17O", "quadrupole_coupling_size_MHz": 7.45, "highest_NQR_line_MHz": 2.23}, "O2": {"Vzz_1e21_V_per_m2": 11.6, "asymmetry": 0.0, "isotope": "17O", "quadrupole_coupling_size_MHz": 7.16, "highest_NQR_line_MHz": 2.15}}}, "structure": {"cell": {"a": 8.495}, "sites": [["Ba", "8c", 0.25, 0.25, 0.25], ["Bi", "6b", 0, 0.5, 0.5], ["Mn", "2a", 0, 0, 0], ["O", "12d", 0.25, 0, 0.5], ["O", "12e", 0.2363, 0, 0]], "relaxed_in": "r²SCAN", "starting_structure": "a calculated one from the Alexandria database"}, "ground_state": {"method": "r²SCAN", "program": "dft", "energy_above_hull_meV_per_atom": 70, "magnetic_order": "antiferromagnetic"}, "notes_on_the_results": {"notes": ["Among the atoms of Bi, Vzz lies along 3 different directions.", "By Löwdin's projections, Bi's p orbital along the axis of Vzz holds 0.56 electrons, and the two across it 0.55 each on average. These counts move charge from anions to cations, so they compare only between sites with like neighbours, and to about 0.03 electron. In our tests an imbalance of under 0.2 electron followed the gradient poorly.", "At Ba, O1 and O2, a coarser mesh of k-points may change the gradient by up to a quarter, or by 0.04 × 10²¹ V/m² where it is small."]}, "run_times": {"this_property": ["r²SCAN single point with electric field gradients, 2 runs (40 atoms, spin-polarised, 800 eV cutoff): 44 s (5×5×5 k-mesh) and 84 s (256 k-points) on 16 vCPUs (AMD EPYC).", "r²SCAN single point (40 atoms, 128 k-points, spin-polarised): 45 s on 16 vCPUs (Intel Xeon).", "Together these used 46 vCPU-minutes."]}}